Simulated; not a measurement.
{"formula": "MgTi4Ir5", "space_group": "P4/mmm", "property": "optical response and colour of a metal", "method": {"name": "r²SCAN", "program": "dft", "known_error": "In our tests on 21 metals, its reflectance near 633 nm missed the measured one by 4 percentage points in the median, but by 19 to 28 in copper, TiN and AuAl₂, and in an earlier test by 38 in VN."}, "notes": ["The spectrum is that of independent particles, without local fields or spin–orbit coupling. The free electrons' damping isn't calculated, but taken as 0.1 eV. The transitions between bands are smeared by 0.1 eV, and their lifetimes, which would smooth peaks and dips, are left out.", "A reflectance is a flat surface's at normal incidence, and the colour is that of its mirror reflection in daylight. They and ε are means over polarisations. The film is free-standing and has that mean ε, and the sunlight is AM1.5G. The sphere is far smaller than the wavelength, and a value for a range is a mean over photon energy. The dip is the lowest clear local minimum from 390 to 750 nm, and its place is only rough.", "The lowest plasmon is taken as the first energy at which ε₁ rises through zero with an ε₂ under 2, or under 5 if that zero is sharp. The strongest peak of energy loss can lie far higher. Over 8 eV ε₁ often grazes zero, so the plasmon can be many eV wide, and another zero could have counted. Its energy hasn't been tested against measurement."], "values": {"unscreened_plasma_energy_of_free_electrons_eV": 3.93, "least_unscreened_plasma_energy_over_polarisations_eV": 3.48, "polarisation_of_plasmon_and_onset": "across c", "lowest_plasmon_eV": 13.94, "interband_onset_eV": null, "reflectance_percent": {"450 nm": 53, "550 nm": 52, "633 nm": 55, "650 nm": 56}, "permittivity_at_633_nm": {"ε1": 12, "ε2": 23}, "dip_in_reflectance": {"wavelength_nm": 480, "reflectance_percent": 51}, "interband_ε2": {"0.5 eV": 79, "0.75 eV": 27, "1 eV": 25, "1.25 eV": 24, "1.5 eV": 21, "2 eV": 23, "3 eV": 23, "5 eV": 14}, "colour_CIELAB": {"L*": 78, "a*": 2, "b*": 0, "C*": 2}, "sunlight_absorbed_by_an_opaque_piece_percent": 42, "daylight_through_a_10_nm_film_percent": 16, "width_of_hyperbolic_range_eV": 0.0, "absorption_of_a_small_sphere_in_water_um2_per_um3": {"400 to 700 nm": 10, "700 to 1350 nm": 4.1}, "mean_interband_ε2_from_800_to_2500_nm": 29}, "structure": {"cell": {"a": 2.972, "c": 16.889}, "sites": [["Mg", "1a", 0, 0, 0], ["Ti", "2g", 0, 0, 0.1952], ["Ti", "2g", 0, 0, 0.3982], ["Ir", "1d", 0.5, 0.5, 0.5], ["Ir", "2h", 0.5, 0.5, 0.1064], ["Ir", "2h", 0.5, 0.5, 0.296]], "relaxed_in": "r²SCAN", "starting_structure": "a calculated one from the Alexandria database"}, "ground_state": {"method": "r²SCAN", "program": "dft", "energy_above_hull_meV_per_atom": 31, "magnetic_order": "none"}, "notes_on_the_results": {"notes": ["The free electrons' plasma energy is 3.93 eV (4.1 across c and 3.5 along c). The plasmon is given for light polarised across c, where the crystal conducts best. That polarisation's ε₁ first rises through zero at 0.79 eV, but with an ε₂ of 24 that is too damped to count as a plasmon. The lowest zero that is sharp, or has little loss, is the plasmon at 13.94 eV.", "Up to 8 eV, the mean ε₂ of the transitions between bands has a local peak of 28 at 2.2 eV. For light polarised across c, the ε₂ of the transitions between bands is already over 1 at 0.3 eV, the lowest energy that is looked at, so no onset is given. A clear window, in which it stays under 1 just above the plasmon, is looked for only where the plasmon lies under 5 eV.", "At 633 nm, by axis, ε is 20 + 29i across c and −5.3 + 10i along c.", "The absorption of a small sphere of it in water has no strong, clear peak between 0.5 and 5 eV, but rises to 37 μm² per μm³ by 5 eV. The sphere's plasmon needs ε₁ near −3.5 and a small ε₂.", "From 0.80 eV to 2.12 eV, ε₁ is negative for one polarisation and positive for another, and that is the widest of several such stretches. But to count as hyperbolic it has to be larger in size than ε₂ in both, and no such range is 0.05 eV wide. Within that stretch it comes nearest at 1.72 eV, where ε is 20 + 24i across c and −12 + 16i along c."]}, "run_times": {"this_property": ["r²SCAN single point with independent-particle optics (10 atoms, 400 k-points, 165 bands, k·p interpolation between the k-points): 2.6 min on 4 vCPUs (AMD EPYC)."]}}